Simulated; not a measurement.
{"formula": "CsNpSnSe3", "space_group": "P2_1/m", "property": "refractive index and optical absorption", "method": {"name": "r²SCAN+rVV10 by independent particles, moved to HSE06's gap, without excitons, local fields, phonons or spin–orbit coupling", "program": "dft", "known_error": "We have no test on magnets, and in our tests on 54 other crystals with direct gaps over 1.2 eV, it missed the refractive index measured below the gap by 3% on average."}, "notes": ["Spin–orbit coupling, which is left out, splits a partly filled f shell, and may change the gap and this spectrum markedly.", "The onsets share the error of HSE06's gap. We have no test on such magnets, and in our tests on four magnetic dioxides of actinides HSE06 missed the measured gap by 0.3 eV on average.", "Coordinates of k are in the reciprocal axes of the conventional cell.", "The remaining notes are on the crystal's structure and ground state.", "A partly filled 5f shell has several states in r²SCAN, and a calculation can end in one that is up to 0.1 eV per atom above the lowest, with another gap and another ranking of the magnetic orders.", "The ground state's moments on neptunium are the spins alone, without the orbital moments that spin–orbit coupling brings. The real moments on neptunium, and their order, may be quite different, or they may vanish.", "r²SCAN puts the filled 5f levels of neptunium too high and the empty ones too low, so the real gap may be much wider than r²SCAN's.", "The ground state's two gaps alone don't show whether spin–orbit coupling has inverted the bands.", "With spin–orbit coupling a gap in r²SCAN+rVV10 is usually too narrow, unless the bands are inverted, so it needn't be nearer the real one than the gap without.", "r²SCAN+rVV10 can choose the wrong magnetic order, or give one to a crystal that really has none."], "caution": "Some of these results are doubtful; see the notes after them.", "structure": {"cell": {"a": 9.194, "b": 4.243, "c": 11.608, "beta": 109.53}, "sites": [["Cs", "2e", 0.231, 0.25, 0.2704], ["Np", "2e", 0.6397, 0.25, 0.1534], ["Sn", "2e", 0.1367, 0.25, 0.5605], ["Se", "2e", 0.1194, 0.25, 0.7825], ["Se", "2e", 0.5921, 0.25, 0.8939], ["Se", "2e", 0.66, 0.25, 0.4165]], "relaxed_in": "r²SCAN+rVV10", "starting_structure": "a calculated one from the Alexandria database"}, "values": {"refractive_index_at_long_wavelengths": 2.54, "electronic_permittivity": 6.43, "refractive_index_at_589_nm": 2.81, "refractive_index_at_589_nm_by_polarisation": {"at 23° from c": 2.49, "at 42° from a": 2.88, "along b": 3.06}, "birefringence_at_long_wavelengths": 0.5, "birefringence_at_589_nm": 0.573, "abbe_number": null, "onset_of_direct_absorption_at_1_per_μm_eV": 1.86, "onset_above_band_gap_eV": 0.66, "onset_of_direct_absorption_at_10_per_μm_eV": 2.32, "direct_absorption_at_589_nm_per_μm": 4.8, "efficiency_of_an_ideal_solar_cell_0.5_μm_thick_by_direct_absorption_percent": 18.4}, "ground_state": {"method": "r²SCAN+rVV10", "program": "dft", "energy_above_hull_meV_per_atom": 20, "magnetic_order": "ferromagnetic", "kind_of_order_is_decided_in_this_method": false}, "notes_on_the_results": {"notes": ["Every transition is moved up by 0.85 eV, which makes the least direct gap 1.25 eV, as in HSE06. The band gap in HSE06 is 1.20 eV, and without a phonon or the flip of a spin nothing is absorbed between the two.", "The transition across r²SCAN+rVV10's least direct gap, at the zone-boundary point k = (0, 0, 0.5), is weak: its Kane energy 2|p|²/m is 0.04 eV, as a mean over polarisations. The first transition at that point whose mean Kane energy is 1 eV or more lies 0.70 eV higher.", "Direct absorption that is under 1 per μm, but can still matter in a thick piece, begins at the least direct gap of 1.25 eV.", "Some polarisation reaches 1 per μm at 1.85 eV, and at 2.26 eV all of them do, a spread of 0.41 eV. The first polarisation lies along b and the last at 19° from c, 89° apart.", "Up to 8 eV, the mean ε₂, smoothed by 0.1 eV, has peaks of 6.2 at 3.1 eV, 7.4 at 4.7 eV and 6.5 at 6.2 eV.", "Light of 589 nm lies above the direct gap, so the index there is the real part of a complex one, which we haven't tested and which can change fast with the wavelength. The mean index doesn't rise from 656 nm to 486, where it is 3.08 and 2.88, so it has no Abbe number.", "Sunlight (AM1.5G) offers 39.8 mA/cm² above the band gap of 1.20 eV, of which a film 500 nm thick on a mirror, with no reflection at its front, absorbs 22.4. With only the radiative loss of a perfect absorber with that gap, a film's efficiency would be 18.4%. That is as uncertain as the absorption near the edge.", "The shift exceeds the gap that it corrects, so the strength of the absorption near the edge is uncertain. Where that absorption is strong, the index is uncertain too, even at long wavelengths. In a magnet one shift for all transitions is crude, and those within an ion's own shell, which colour many such crystals, are missing. With Np, spin–orbit coupling could lower the edge by anything from almost nothing to about 1.2 eV, and no value from this spectrum is corrected for that. If p, d or f levels of Np form a band edge, spin–orbit coupling mixes them, which can brighten a weak or forbidden transition, though not one that parity forbids, and can shrink the spread between polarisations. r²SCAN+rVV10 misplaces the f levels of Np, so the transitions from or to them are unreliable.", "The remaining notes are on the crystal's structure and ground state.", "The magnetic order is undecided, since an order that lay near or below parallel spins in rougher runs has no final run on this structure."]}, "run_times": {"this_property": ["HSE06 single point with band energies (12 atoms, 20 k-points, bands at 6 k-points, spin-polarised): 69 min on 16 vCPUs (Intel Xeon).", "PBEsol+U single point, 2 runs (12 atoms, 8 k-points, spin-polarised): 37 s to 7.3 min each on 4 vCPUs (Intel Xeon).", "PBEsol+U search for the lowest filling of the orbitals (12 atoms, 8 k-points, spin-polarised, light settings): 7.6 min on 4 vCPUs (Intel Xeon).", "HSE06 single point with band energies, with its SCF unconverged, 2 runs (12 atoms, 20 k-points, bands at 6 k-points, spin-polarised): 3.5 to 10 min each on 16 vCPUs (Intel Xeon).", "r²SCAN+rVV10 single point with independent-particle optics, with its SCF unconverged, 2 runs (12 atoms, 96 k-points, 97 empty bands, spin-polarised): 6.5 to 11 min each on 16 vCPUs (Intel Xeon).", "r²SCAN+rVV10 single point with independent-particle optics (12 atoms, 96 k-points, 97 empty bands, k·p interpolation between the k-points, spin-polarised): 31 min on 32 vCPUs (Intel Xeon).", "r²SCAN+rVV10 single point with independent-particle optics (12 atoms, 96 k-points, 1 k-point for the optics, 41 empty bands, spin-polarised): 11 min on 16 vCPUs (Intel Xeon).", "Together these used 47 vCPU-hours."]}}